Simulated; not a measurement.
{"formula": "K2NaMoO4", "space_group": "I-4", "property": "relaxed structure and formation energy", "method": {"name": "r²SCAN+U (U = 2.7 eV on Mo)", "program": "dft", "known_error": "On oxides and halides with a U in our tests, it missed measured formation enthalpies by 0.03 eV per atom and volumes by 1% on average. Its competing phases and elements may have used any of our builds. Put on one zero, their energies agreed within 0.13 meV per atom in nine of ten, but about one magnetic run in fifty ended in another state."}, "notes": ["The hull is built from a list of measured and predicted phases of these elements, in the same method. Most of those were relaxed by a learned potential and then loosely by DFT, which in a few left the potential's cell as it was.", "The energies of the metals with a U, and of O₂, F₂ and Cl₂, each have a shift that is fitted to measured formation enthalpies.", "A label such as K1 counts that element's sites, in the structure's order.", "The formation energy is relative to bcc K, bcc Na, Mo's fitted energy and O₂'s fitted energy.", "Our list of phases has no other structure of this formula, so none was compared.", "Its gap is called direct or indirect in the zone of the magnetic cell, which is twice as large as the crystal's primitive cell and folds its bands.", "The gap in r²SCAN+U may be too narrow, but a U on Mo or W can also open a gap in a crystal that is really a metal.", "r²SCAN+U can choose the wrong magnetic order, or give one to a crystal that really has none.", "A U can give moments to a compound with one d electron that really has none, as it does the metal SrVO₃, and VO₂, whose ions really pair."], "caution": "Some of these results are doubtful; see the notes after them.", "structure": {"cell": {"a": 6.081, "c": 7.517}, "sites": [["K", "2a", 0, 0, 0], ["K", "2c", 0, 0.5, 0.25], ["Na", "2b", 0, 0, 0.5], ["Mo", "2d", 0, 0.5, 0.75], ["O", "8g", 0.1645, 0.287, 0.6388]], "relaxed_in": "r²SCAN+U (U = 2.7 eV on Mo)", "before_relaxation": {"source": "a calculated one from the Alexandria database", "space_group": "I-4", "cell": {"a": 6.108, "c": 7.998}, "sites": [["K", "2a", 0, 0, 0], ["K", "2c", 0, 0.5, 0.25], ["Na", "2b", 0, 0, 0.5], ["Mo", "2d", 0, 0.5, 0.75], ["O", "8g", 0.1658, 0.2867, 0.639]]}}, "values": {"formation_energy_eV_per_atom": -1.968, "energy_above_hull_meV_per_atom": 32, "band_gap_eV": 1.89, "gap_is_direct": false, "least_direct_gap_eV": 1.95, "density_g_per_cm3": 3.12, "volume_Å3_per_atom": 17.37, "magnetic_order": "antiferromagnetic", "kind_of_order_is_decided_in_this_method": true, "net_moment_μB_per_formula_unit": 0.0, "dimensions_of_bonding": 3, "is_polar": false, "nearest_neighbours_Å": {"Mo–O": 1.84, "Na–O": 2.27, "K–O": 2.63}, "neighbours": {"K1": "8 O (4 at 2.63 and 4 at 3.38 Å)", "K2": "8 O (4 at 2.81 and 4 at 3.35 Å)", "Na": "4 O at 2.27 Å [NaO₄ tetrahedron, angles 102 to 125°]", "Mo": "4 O at 1.84 Å [MoO₄ tetrahedron, angles 102 to 126°]", "O": "1 Mo at 1.84 Å, 1 Na at 2.27 Å and 4 K (2 at 2.63 to 2.81 and 2 at 3.35 to 3.38 Å)"}, "shortest_distances_of_other_pairs_Å": {"K–K": 3.57, "K–Na": 3.57, "K–Mo": 3.57, "Na–Mo": 3.57}, "lowest_mixture_of_other_formulas": [{"formula": "K4MoO5", "space_group": "P-1", "share_of_atoms": 0.556, "formation_energy_eV_per_atom": -1.992, "structure_is_from": "the Materials Project"}, {"formula": "KNa3MoO5", "space_group": "C2/m", "share_of_atoms": 0.278, "formation_energy_eV_per_atom": -2.028, "structure_is_from": "OQMD"}, {"formula": "NaMoO2", "space_group": "R-3m", "share_of_atoms": 0.167, "formation_energy_eV_per_atom": -1.982, "structure_is_from": "the Materials Project"}], "energy_above_that_mixture_meV_per_atom": 32}, "notes_on_the_results": {"notes": ["DFT reaches this structure both by itself and after a learned potential has taken the relaxation's first steps. No distortion of lower symmetry was looked for, except any that an order of spins or orbitals brings, so the crystal may be unstable against one.", "Through its 4 O, Na shares corners with 4 Mo. Through its 4 O, Mo shares corners with 4 Na. That count leaves out K.", "Occupations of the d shells' natural orbitals, out of 1 for each spin, with U = 2.7 eV on Mo: Mo, majority 0.93, 0.40, 0.38, 0.36 × 2 and minority 0.38, 0.35 × 3, 0.28.", "The electrons with a U may settle in several states, and this is the lowest that a search found in this cell."]}, "run_times": {"relaxation_and_ground_state": ["The learned potential PET-MAD, first guess at the structure, which DFT may not use (8 atoms): 12 s on 4 vCPUs (Intel Xeon).", "r²SCAN+U single point, 12 runs: from 7 s (8 atoms, 4×4×4 k-mesh, light settings) to 32 s (8 atoms, 288 k-points, spin-polarised) on 4 vCPUs (Intel Xeon), summing to 3.4 min.", "r²SCAN+U single point (16 atoms, 144 k-points, spin-polarised): 10 s on 16 vCPUs (Intel Xeon).", "r²SCAN+U search for the lowest filling of the orbitals, 3 runs (spin-polarised, light settings): from 6 s to 21 s (both of those: 8 atoms, 16 k-points) on 4 vCPUs (Intel Xeon), summing to 41 s.", "r²SCAN+U relaxation, 3 runs (8 atoms, 4×4×4 k-mesh, spin-polarised): from 16 s (2 steps) to 26 s (6 steps) on 4 vCPUs (Intel Xeon), summing to 67 s.", "r²SCAN+U single point with band energies, 2 runs (16 atoms, 144 k-points, spin-polarised): 22 s (bands at 18 k-points) and 41 s (bands at 76 k-points) on 16 vCPUs (Intel Xeon).", "Together these used 41 vCPU-minutes."]}}